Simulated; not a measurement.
{"formula": "RbLi6NpO6", "space_group": "R-3m", "property": "electric field gradients and quadrupole couplings", "method": {"name": "r²SCAN+U (U = 1 eV on Np)", "program": "dft", "known_error": "In our tests on 74 crystals, none a known magnet or with a U, 83 quadrupole couplings lay typically 10% from the measured ones, but small ones can be far off, and in four salts with nearly degenerate d orbitals Fe's Mössbauer splittings were mostly 1.6 to 3 times too large."}, "notes": ["The gradients are for atoms at rest. Vzz is the tensor's principal value of largest size. A coupling is the size of eQVzz/h, for the isotope's tabulated quadrupole moment Q (Stone, IAEA, INDC(NDS)-0833, 2021).", "Spin–orbit coupling is left out, which can move the gradients at and beside Np. In our tests it moved some heavy elements' by next to nothing, and Bi's in Bi₂Se₃ by over half.", "The remaining notes are on the crystal's structure and ground state.", "The ground state's moments on neptunium are the spins alone, without the orbital moments that spin–orbit coupling brings. The real moments on neptunium, and their order, may be quite different, or they may vanish.", "With spin–orbit coupling a gap in r²SCAN+U is usually too narrow, so it needn't be nearer the real one than the gap without.", "r²SCAN+U can choose the wrong magnetic order, or give one to a crystal that really has none."], "caution": "The crystal's structure or ground state is in some doubt; see the notes after the results.", "values": {"sites": {"Rb": {"Vzz_1e21_V_per_m2": 0.93, "asymmetry": 0.14, "isotope": "87Rb", "quadrupole_coupling_size_MHz": 2.99, "highest_NQR_line_MHz": 1.5}, "Li": {"Vzz_1e21_V_per_m2": 0.23, "asymmetry": 0.17, "Vzz_axis": "at right angles to c", "isotope": "7Li", "quadrupole_coupling_size_MHz": 0.22, "highest_NQR_line_MHz": 0.111}, "Np": {"Vzz_1e21_V_per_m2": null}, "O": {"Vzz_1e21_V_per_m2": 1.14, "asymmetry": 0.42, "isotope": "17O", "quadrupole_coupling_size_MHz": 0.704, "highest_NQR_line_MHz": 0.205}}}, "structure": {"cell": {"a": 8.516, "c": 7.397}, "sites": [["Rb", "3a", 0, 0, 0], ["Li", "18g", 0.3477, 0, 0.5], ["Np", "3b", 0, 0, 0.5], ["O", "18h", 0.1259, 0.8741, 0.6509]], "relaxed_in": "r²SCAN+U (U = 1 eV on Np)", "starting_structure": "a guess, made by putting other elements into another crystal's structure, and relaxing or resizing it with learned potentials"}, "ground_state": {"method": "r²SCAN+U", "program": "dft", "energy_above_hull_meV_per_atom": 0, "magnetic_order": "ferromagnetic", "kind_of_order_is_decided_in_this_method": false}, "notes_on_the_results": {"notes": ["In 10²¹ V/m², Vzz comes out as +44.2 (asymmetry 0.21) at Np. That isn't given as a value, since the f shell may be partly filled, and this calculation can't be relied on for which of its orbitals are filled.", "The gradients are those of the magnetic state, whose order, uneven filling of the orbitals or slight distortion can give a site a gradient or an asymmetry that the structure's symmetry forbids. Where it makes a site's atoms differ, the largest is given. Vzz runs from −1.11 to +1.14 at O. An NQR line leaves out the hyperfine field of that order, which would split it.", "The remaining notes are on the crystal's structure and ground state.", "The magnetic order is undecided, since the lowest states are too close to rank with confidence.", "The gap depends on the order: in r²SCAN+U and on the same k-points, another state, with opposed spins and no net moment, has a gap that is 0.11 eV wider.", "An order of the f orbitals strains the crystal by up to 0.4% and shifts atoms by up to 0.01 Å, which is averaged out in the structure that is given.", "The electrons with a U may settle in several states, and this is the lowest that a search found in this cell."]}, "run_times": {"this_property": ["r²SCAN+U single point with electric field gradients (14 atoms, 288 k-points, spin-polarised): 30 s on 16 vCPUs (Intel Xeon)."]}}